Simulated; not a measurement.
{"formula": "Y3Ru2Ge3", "space_group": "Cmcm", "property": "orbital make-up of the electronic states", "method": {"name": "r²SCAN, with Löwdin's projections of the states", "program": "our DFT code", "known_error": "In our tests on 61 crystals, our DFT code and VASP agreed within 0.05 eV on a centre and 1 point on a share nine times in ten, but another choice of orbitals often changes a share by 10 to 60% of itself, and typically moves a centre by 0.1 eV, or by 0.3 for an early metal's d and 0.7 for a metal's p."}, "notes": ["Our DFT code projects the states on free atoms' orbitals, made orthogonal by Löwdin's method, and our own script averages over energy, so counts and shares are approximate.", "A shell's centre is the mean energy of the middle 80% of its filled states, over all its element's atoms, and its marks are the means around their 10% and 90% points. Its count includes its share of the bonds, so a formally empty shell has one too.", "Energies are from the Fermi level, and states are counted down to −12 eV, or −17 for Y 4d, Ge 4s and Ge 4p. A shell may have gaps between its marks, so its centre is a mean and needn't be a level. Weight in a distant band can pull a mark far out, and the centre too.", "Densities of states are of both spins, and are converged to about 5%, except beside narrow peaks and in dips. Those at the Fermi level are averaged over about 0.1 eV, so beside a steep edge they take in its tail.", "The rest of the states lies in shells that aren't named, such as most elements' outer s, or in no orbital, as between the atoms. Most metals' empty p shells aren't projected on, so their neighbours' counts and shares take in part of that weight.", "The d shell of Y is wide enough to take in part of the neighbours' states, so its weight in the filled states and at the Fermi level can be too high."], "values": {"filled_shells": {"Y 4d": {"electrons_per_atom": 2.0, "centre_eV": -2.2, "lower_mark_eV": -7.0, "upper_mark_eV": -0.4}, "Ru 4d": {"electrons_per_atom": 7.5, "centre_eV": -2.17, "lower_mark_eV": -4.2, "upper_mark_eV": -0.7}, "Ge 4s": {"electrons_per_atom": 1.3, "centre_eV": -8.91, "lower_mark_eV": -10.2, "upper_mark_eV": -5.8}, "Ge 4p": {"electrons_per_atom": 2.9, "centre_eV": -2.92, "lower_mark_eV": -4.7, "upper_mark_eV": -0.9}}, "states_at_the_fermi_level_per_eV_per_atom": 0.38, "mean_states_per_eV_per_atom_in_ranges_from_the_fermi_level": {"−1.5 to 0 eV": 0.85, "−0.3 to 0 eV": 0.48, "0 to 0.3 eV": 0.31, "0 to 1.5 eV": 0.57}, "shares_at_the_fermi_level_percent": {"Y 4d": 40, "Ru 4d": 33, "Ge 4p": 18, "Ge 4s": 2, "the rest": 7}, "states_at_the_fermi_level_per_eV_per_atom_of_its_element": {"Y 4d": 0.41, "Ru 4d": 0.51, "Ge 4s": 0.019, "Ge 4p": 0.18}}, "structure": {"cell": {"a": 4.248, "b": 10.845, "c": 13.95}, "sites": [["Y", "4c", 0, 0.1457, 0.25], ["Y", "8f", 0, 0.4208, 0.1125], ["Ru", "8f", 0, 0.2863, 0.5819], ["Ge", "4c", 0, 0.8345, 0.25], ["Ge", "8f", 0, 0.1181, 0.0406]], "relaxed_in": "r²SCAN", "starting_structure": "a calculated one from the Open Quantum Materials Database"}, "ground_state": {"method": "r²SCAN", "program": "our DFT code", "energy_above_hull_meV_per_atom": 5, "magnetic_order": "none"}, "notes_on_the_results": {"notes": ["Within 1.5 eV of the Fermi level the density of states, per eV and atom and averaged over about 0.1 eV, is highest (1.21) at −1.25 eV. Within 1.5 eV of the Fermi level it is lowest (0.29) at +0.20 eV."]}, "run_times": {"this_property": ["Our DFT code, r²SCAN single point with density of states (16 atoms, 243 k-points, 1,445-point k-mesh for the density of states): 60 s on 16 vCPUs (AMD EPYC)."]}}